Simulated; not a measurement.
{"formula": "Ba2UPuO6", "space_group": "I4/m", "property": "relaxed structure and formation energy", "method": {"name": "r²SCAN+U (U = 1 eV on uranium and 1 eV on Pu)", "program": "dft", "known_error": "On 18 oxides and halides of Np and Pu in our tests, each left out of the fit of its elements' energies, it missed measured formation enthalpies by 0.04 eV per atom on average, but, partly against estimated enthalpies, it put some halides 0.05 to 0.27 too low."}, "notes": ["A learned potential took the relaxation's first steps, and DFT finished it. No distortion of lower symmetry was looked for, except any that an order of spins or orbitals brings, so the crystal may be unstable against one.", "The values with spin–orbit coupling rest on a further run, with no atom moved and the spins started along c. All the others leave it out.", "The hull is built from a list of measured and predicted phases of these elements, in the same method. Most of those were relaxed by a learned potential and then loosely by DFT, which in a few left the potential's cell as it was.", "The energies of the metals with a U, and of O₂, F₂ and Cl₂, each have a shift that is fitted to measured formation enthalpies.", "The density takes Pu's mass number as 244.", "A label such as O1 counts that element's sites, in the structure's order.", "The formation energy is relative to bcc Ba, uranium's fitted energy, Pu's fitted energy and O₂'s fitted energy.", "The moments on uranium and plutonium are the spins alone, without the orbital moment, which opposes the spin and is usually as large or larger. The real moments on uranium and plutonium, and their order, may be quite different, or they may vanish. With five 5f electrons plutonium's real moment is about 1 μB at most, and with six it is zero, so a larger spin here doesn't mean a larger real moment.", "Uranium and plutonium have no stable isotopes, so this crystal is radioactive.", "Its gap is called direct or indirect in the zone of the magnetic cell, which is twice as large as the crystal's primitive cell and folds its bands.", "The formation energy isn't corrected for spin–orbit coupling.", "In our tests on UO₂, CeO₂ and CeF₃, the gap in r²SCAN+U was about 1 to 3 eV too narrow (against the measured gaps in Chen and Kaltsoyannis, J. Phys. Chem. C 126, 11426, 2022; Lukens et al., Chemical Science, 2023; and Itoh et al., Journal of Luminescence, 2009).", "With spin–orbit coupling a gap in r²SCAN+U is usually too narrow, so it needn't be nearer the real one than the gap without.", "r²SCAN+U can choose the wrong magnetic order, or give one to a crystal that really has none."], "caution": "Some of these results are doubtful; see the notes after them.", "structure": {"cell": {"a": 6.195, "c": 8.955}, "sites": [["Ba", "4d", 0, 0.5, 0.25], ["U", "2a", 0, 0, 0], ["Pu", "2b", 0, 0, 0.5], ["O", "4e", 0, 0, 0.2414], ["O", "8h", 0.1776, 0.3003, 0]], "relaxed_in": "r²SCAN+U (U = 1 eV on uranium and 1 eV on Pu)", "before_relaxation": {"source": "a calculated one from the Alexandria database", "space_group": "I4/m", "cell": {"a": 6.211, "c": 8.957}, "sites": [["Ba", "4d", 0, 0.5, 0.25], ["U", "2a", 0, 0, 0], ["Pu", "2b", 0, 0, 0.5], ["O", "4e", 0, 0, 0.2442], ["O", "8h", 0.1893, 0.2974, 0]]}}, "values": {"formation_energy_eV_per_atom": -3.465, "energy_above_hull_meV_per_atom": 0, "band_gap_eV": 1.58, "gap_is_direct": true, "least_direct_gap_eV": 1.58, "density_g_per_cm3": 8.24, "volume_Å3_per_atom": 17.18, "magnetic_order": "antiferromagnetic", "kind_of_order_is_decided_in_this_method": true, "net_moment_μB_per_formula_unit": 0.0, "band_gap_with_spin_orbit_eV": 1.15, "dimensions_of_bonding": 3, "is_polar": false, "nearest_neighbours_Å": {"U–O": 2.16, "Pu–O": 2.32, "Ba–O": 2.78}, "neighbours": {"Ba": "12 O (4 at 2.78, 4 at 3.10 and 4 at 3.53 Å) [distorted BaO₁₂ cuboctahedron]", "U": "6 O at 2.16 Å [UO₆ octahedron]", "Pu": "6 O (2 at 2.32 and 4 at 2.35 Å) [PuO₆ octahedron]", "O1": "1 U at 2.16 Å, 1 Pu at 2.32 Å and 4 Ba at 3.10 Å", "O2": "1 U at 2.16 Å, 1 Pu at 2.35 Å and 4 Ba (2 at 2.78 and 2 at 3.53 Å)"}, "shortest_distances_of_other_pairs_Å": {"Ba–U": 3.82, "Ba–Pu": 3.82}, "lowest_mixture_of_other_formulas": [{"formula": "BaPuO3", "space_group": "Pnma", "share_of_atoms": 0.5, "formation_energy_eV_per_atom": -3.381, "structure_is_from": "the Materials Project"}, {"formula": "BaUO3", "space_group": "Pnma", "share_of_atoms": 0.5, "formation_energy_eV_per_atom": -3.439, "structure_is_from": "the Materials Project"}], "energy_above_that_mixture_meV_per_atom": -54}, "notes_on_the_results": {"notes": ["One compound that might be among its lowest competing phases, Ba₁₇U₁₁O₄₂ (from the Materials Project, space group P-1, with 70 atoms in its primitive cell), went uncalculated, so the energy above the hull may be too low.", "Through its 12 O, Ba shares faces with 6 Ba, 4 U and 4 Pu, and corners with 12 Ba. Through its 6 O, U shares faces with 8 Ba, and corners with 6 Pu. Through its 6 O, Pu shares faces with 8 Ba, and corners with 6 U.", "Learned potentials relaxed some other structures of this formula and put them higher, and DFT didn't calculate them, so one may still be lower. The nearest is in space group Fm-3m, and is estimated to lie about 45 meV per atom higher.", "The relaxed crystal is itself among the listed phases, one from Alexandria.", "An order of the f orbitals strains the crystal by up to 0.2%, which is averaged out in the structure that is given.", "Occupations of the f shells' natural orbitals, out of 1 for each spin, with U = 1 eV on Pu and 1 eV on uranium: U, majority 1.00, 0.26, 0.23, 0.22, 0.08 × 3 and minority 0.18, 0.17, 0.16, 0.08 × 2, 0.07, 0.00; Pu, majority 1.00, 0.99 × 3, 0.97, 0.08 × 2 and minority 0.06 × 2, 0.05, 0.02 × 3, 0.00. These 5f orbitals are found without spin–orbit coupling, which would mix them, so the real states are combinations of them.", "The electrons with a U may settle in several states, and this is the lowest that a search found in this cell. The orbitals with a U have less symmetry than the starting structure, and the atoms were free to follow."]}, "run_times": {"relaxation_and_ground_state": ["The learned potential PET-OMat, first guess at the structure, which DFT may not use (10 atoms): 10 s on 4 vCPUs (AMD EPYC).", "r²SCAN+U single point, 18 runs (spin-polarised): from 26 s (10 atoms, 48 k-points, light settings) to 3.0 min (10 atoms, 4×4×4 k-mesh) on 4 vCPUs (Intel Xeon), summing to 22 min.", "r²SCAN+U single point, 2 runs (20 atoms, 24 k-points, spin-polarised, light settings): 24 to 27 s each on 16 vCPUs (AMD EPYC).", "r²SCAN+U search for the lowest filling of the orbitals, 3 runs (spin-polarised, light settings): from 54 s (20 atoms, 8 k-points) to 2.7 min (10 atoms, 16 k-points) on 4 vCPUs (Intel Xeon), summing to 5.1 min.", "r²SCAN+U relaxation (10 atoms, 4×4×4 k-mesh, spin-polarised, 9 steps): 4.8 min on 4 vCPUs (Intel Xeon).", "r²SCAN+U relaxation, 4 runs (spin-polarised): from 30 s (10 atoms, 60 k-points, 4 steps) to 95 s (20 atoms, 108 k-points, 4 steps) on 16 vCPUs (AMD EPYC), summing to 3.6 min.", "r²SCAN+U single point with band energies, 3 runs (20 atoms, spin-polarised): from 36 s (24 k-points, bands at 14 k-points) to 47 s (108 k-points, bands at 89 k-points) on 16 vCPUs, summing to 2.1 min.", "r²SCAN+U+SOC single point with band energies, 2 runs (20 atoms, 24 k-points): 2.2 min (bands at 14 k-points) and 11 min (with a search for the band edges over many further k-points) on 16 vCPUs (AMD EPYC).", "Together these used 7.3 vCPU-hours."]}}